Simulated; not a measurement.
{"formula": "BaIrBi2", "space_group": "Cmcm", "property": "orbital make-up of the electronic states", "method": {"name": "r²SCAN+rVV10, with Löwdin's projections of the states", "program": "our DFT code", "known_error": "In our tests on 61 crystals, our DFT code and VASP agreed within 0.05 eV on a centre and 1 point on a share nine times in ten, but another choice of orbitals often changes a share by 10 to 60% of itself, and typically moves a centre by 0.1 eV, or by 0.3 for an early metal's d and 0.7 for a metal's p."}, "notes": ["Our DFT code projects the states on free atoms' orbitals, made orthogonal by Löwdin's method, and our own script averages over energy, so counts and shares are approximate.", "A shell's centre is the mean energy of the middle 80% of its filled states, over all its element's atoms, and its marks are the means around their 10% and 90% points. Its count includes its share of the bonds, so a formally empty shell has one too.", "Energies are from the Fermi level, and states are counted down to −12 eV, or −17 for Ba 5p, Bi 6s and Bi 6p. A shell may have gaps between its marks, so its centre is a mean and needn't be a level. Weight in a distant band can pull a mark far out, and the centre too.", "Densities of states are of both spins, and are converged to about 5%, except beside narrow peaks and in dips. Those at the Fermi level are averaged over about 0.1 eV, so beside a steep edge they take in its tail.", "The rest of the states lies in shells that aren't named, such as most elements' outer s, or in no orbital, as between the atoms. Most metals' empty p shells aren't projected on, so their neighbours' counts and shares take in part of that weight.", "The empty d shell of Ba is projected on for the shares, and not for the counts.", "The d shell of Ba is wide enough to take in part of the neighbours' states, so its weight at the Fermi level can be too high.", "These states are calculated without spin–orbit coupling, which would split Ba 5p, Bi 6p and Ir 5d."], "values": {"filled_shells": {"Ba 5p": {"electrons_per_atom": 6.0, "centre_eV": -13.94, "lower_mark_eV": -14.1, "upper_mark_eV": -13.3}, "Ir 5d": {"electrons_per_atom": 8.3, "centre_eV": -2.43, "lower_mark_eV": -4.1, "upper_mark_eV": -0.9}, "Bi 6s": {"electrons_per_atom": 1.8, "centre_eV": -11.23, "lower_mark_eV": -12.6, "upper_mark_eV": -7.0}, "Bi 6p": {"electrons_per_atom": 3.6, "centre_eV": -3.05, "lower_mark_eV": -6.1, "upper_mark_eV": -0.8}}, "states_at_the_fermi_level_per_eV_per_atom": 0.46, "mean_states_per_eV_per_atom_in_ranges_from_the_fermi_level": {"−1.5 to 0 eV": 0.68, "−0.3 to 0 eV": 0.44, "0 to 0.3 eV": 0.45, "0 to 1.5 eV": 0.48}, "shares_at_the_fermi_level_percent": {"Bi 6p": 39, "Ir 5d": 35, "Ba 5d": 14, "Bi 6s": 5, "the rest": 7}, "states_at_the_fermi_level_per_eV_per_atom_of_its_element": {"Ba 5d": 0.26, "Ir 5d": 0.66, "Bi 6s": 0.048, "Bi 6p": 0.36}}, "structure": {"cell": {"a": 4.971, "b": 19.22, "c": 4.973}, "sites": [["Ba", "4c", 0, 0.1098, 0.25], ["Ir", "4c", 0, 0.3122, 0.25], ["Bi", "4c", 0, 0.4503, 0.25], ["Bi", "4c", 0, 0.7502, 0.25]], "relaxed_in": "r²SCAN+rVV10", "starting_structure": "a calculated one from the Alexandria database"}, "ground_state": {"method": "r²SCAN+rVV10", "program": "our DFT code", "energy_above_hull_meV_per_atom": 93, "magnetic_order": "none"}, "notes_on_the_results": {"notes": ["Within 1.5 eV of the Fermi level the density of states, per eV and atom and averaged over about 0.1 eV, is highest (1.03) at −1.40 eV. Within 1.5 eV of the Fermi level it is lowest (0.40) at +0.95 eV."]}, "run_times": {"this_property": ["Our DFT code, r²SCAN+rVV10 single point with density of states, 2 runs (8 atoms, 448 k-points, 2,548-point k-mesh for the density of states): 44 to 74 s each on 16 vCPUs.", "Of these, the runs added for the analysis of the shells (methods run: r²SCAN+rVV10) used 20 vCPU-minutes.", "Of these, the runs added for the analysis of the Fermi level (methods run: r²SCAN+rVV10) used 12 vCPU-minutes.", "A calculation may also rest on runs that weren't added for it."]}}